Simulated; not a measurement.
{"formula": "K2BaThSe4", "space_group": "P2/m", "property": "band gap", "method": {"name": "HSE06, without phonons or spin–orbit coupling, but for the values that name the coupling", "program": "dft", "known_error": "In our tests on 150 semiconductors to which it gave 1 to 4 eV, HSE06 missed the measured gap by 0.3 eV on average, and was up to about 1 eV too narrow in ionic ones."}, "notes": ["The change that spin–orbit coupling makes to the gap is from HSE06 made self-consistent with it.", "In our tests on 16 gaps under 4 eV, HSE06 with the coupling was 0.2 eV narrower than measured on average, and it can be 1 eV narrower in an ionic crystal."], "structure": {"cell": {"a": 7.912, "b": 4.468, "c": 7.948, "beta": 108.8}, "sites": [["K", "1a", 0, 0, 0], ["K", "1e", 0.5, 0.5, 0], ["Ba", "1f", 0, 0.5, 0.5], ["Th", "1g", 0.5, 0, 0.5], ["Se", "2m", 0.2729, 0, 0.7201], ["Se", "2n", 0.2849, 0.5, 0.2857]], "relaxed_in": "r²SCAN+rVV10", "starting_structure": "a calculated one from the Alexandria database"}, "values": {"band_gap_eV": 2.72, "gap_type": "direct", "valence_top_at": "Γ", "conduction_bottom_at": "Γ", "least_direct_gap_eV": 2.72, "band_gap_with_spin_orbit_eV": 2.63, "least_direct_gap_with_spin_orbit_eV": 2.63}, "ground_state": {"method": "r²SCAN+rVV10", "program": "dft", "energy_above_hull_meV_per_atom": 29, "band_gap_eV": 2.31, "band_gap_with_spin_orbit_eV": 2.23, "magnetic_order": "none"}, "run_times": {"this_property": ["HSE06 single point with band energies (8 atoms, 45 k-points, bands at 8 k-points): 29 s on 16 vCPUs (Intel Xeon).", "HSE06 single point (8 atoms, 18 k-points): 13 s on 16 vCPUs (Intel Xeon).", "HSE06+SOC single point (8 atoms, 18 k-points): 75 s on 16 vCPUs (Intel Xeon).", "Together these used 31 vCPU-minutes."]}}